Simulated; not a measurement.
{"material": "CoGa₃ on Ge(001)", "family": "metallic compounds on silicon and germanium", "design": {"semiconductor": "Ge", "face": "(001)", "contact": "CoGa3"}, "name": "CoGa₃ on Ge(001)", "semiconductor": "Ge", "semiconductor_face": "(001)", "contact": "CoGa3", "contact_structure": "relaxed from COD 1536084", "contact_space_group": "P4_2/mnm", "spin": "none, so any magnetic order is left out", "terminating_element": null, "segregated_element": null, "method": "Periodic cells of alternating semiconductor and contact, each with two interfaces and its own orientation of the contact, which takes the strain. The learned potential PET-MAD chose each cell's endings and arrangement. Our DFT code then relaxed all but the semiconductor's middle in r²SCAN (PAW, 480 eV). A barrier joins r²SCAN's Fermi level to the bulk's HSE06 band edges through the electrostatic potential in that middle, with spin–orbit coupling in the valence edge. It and the interface energy are means of the cell's two interfaces. The interface energy is against the bulk semiconductor and the strained contact, whose strain energy is the learned potential's, at the chemical potentials given, which are in the middle of any range that is left free, and against the pure element for any added atoms. That with no reservoir has each cell at the potentials that favour it least, of those that the two crystals allow. A relaxation has settled once its forces are under 0.12 eV/Å and the next step promises under 0.03 eV, or once they are under 0.35 eV/Å and two steps have gained under 0.03 eV.", "check_against_measurements": {"summary": "This method failed its comparison with measurements on such contacts. Against published barriers of 12 compound contacts on Si and Ge, half of them sputtered nitrides and most with one reading, it was 0.30 eV off (root mean square). The difference between two contacts was 0.36 eV off, which is worse than the 0.26 eV of predicting none, and had the right sign in only 7 of 18 pairs that differ by 0.2 eV or more. Three of the nitrides, including the worst miss, had an amorphous layer at the interface, which the calculation lacks, but it fails without them too. SiGe and interface energies are unchecked. So these values are this method's, and aren't known to be a real contact's.", "properties": {}}, "known_limit": "In the comparison with measurements, six of the seven contacts on Ge whose electron barriers were calculated under 0.35 eV measure 0.49 to 0.60 eV. So a low calculated electron barrier on Ge, or a high one for holes, is probably not a real contact's.", "notes": ["every interface is clean and at 0 K; the search lets the outer 3 to 4 Å of each crystal mix, which for a reactive metal can take up most or all of the contact, as that may be only 11 Å thick", "the search is short and can miss the lowest arrangement, and the barriers have no image lowering or band bending", "the k-mesh is shifted to leave out the zone's centre, so states at a band's very edge aren't sampled; a negative barrier means that the Fermi level lies in the band, and its size is rough", "VASP supplied the band edges' small steps from the k-mesh to the true extrema, and the spin–orbit shift"], "electron_barrier_eV": 0.49, "hole_barrier_eV": 0.16, "hse06_band_gap_eV": 0.65, "interface_energy_J_per_m2": 0.82, "interface_energy_with_no_reservoir_J_per_m2": 0.89, "values_are": "means over the cells", "cells_without_a_result": 0, "barrier_standard_error_eV": 0.1, "barrier_standard_error_is": "from the 0.14 eV by which such a contact's cells usually scatter", "chemical_potentials_against_the_elements_eV": {"Ge": 0.0, "Co": -0.39, "Ga": -0.13}, "cells": [{"contact_face": "(001)", "contact_strains_percent": [2.7, 2.7], "area_angstrom2": 80.5, "formula": "Co24Ga65Ge73", "electron_barrier_eV": 0.46, "hole_barrier_eV": 0.19, "interface_energy_J_per_m2": 0.79, "rough_electron_barriers_at_the_semiconductors_upper_and_lower_faces_from_the_field_in_its_middle_eV": [0.52, 0.4], "k_mesh": [4, 4, 1], "largest_force_eV_per_angstrom": 0.046, "relaxation_settled": true, "thickest_mixed_layer_angstrom": 0.0, "contact_atoms": 89, "contact_atoms_over_3.6_angstrom_from_the_semiconductors": 64, "structure_from_the_learned_potential": {"lattice_angstrom": [[4.013, 8.027, 0.0], [-8.027, 4.013, 0.0], [1.997, 2.006, 38.003]], "species": ["Ga", "Ga", "Co", "Co", "Co", "Co", "Ga", "Ga", "Ga", "Ga", "Ga", "Ga", "Ga", "Ga", "Ga", "Ga", "Ga", "Co", "Co", "Ga", "Co", "Co", "Ga", "Ga", "Ga", "Ge", "Ge", "Ge", "Ge", "Ge", "Ge", "Ge", "Ge", "Ge", "Ge", "Ge", "Ge", "Ge", "Ge", "Ge", "Ge", "Ge", "Ge", "Ge", "Ge", "Ge", "Ge", "Ge", "Ge", "Ge", "Ge", "Ge", "Ge", "Ge", "Ge", "Ge", "Ge", "Ge", "Ge", "Ge", "Ge", "Ge", "Ge", "Ge", "Ge", "Ge", "Ge", "Ge", "Ge", "Ge", "Ge", "Ge", "Ge", "Ge", "Ge", "Ge", "Ge", "Ge", "Ge", "Ge", "Ge", "Ge", "Ge", "Ge", "Ge", "Ge", "Ge", "Ge", "Ge", "Ge", "Ge", "Ge", "Ge", "Ge", "Ge", "Ge", "Ge", "Ge", "Ga", "Ga", "Ga", "Co", "Co", "Ga", "Co", "Co", "Ga", "Ga", "Ga", "Ga", "Ga", "Ga", "Ga", "Ga", "Ga", "Ga", "Ga", "Co", "Co", "Co", "Co", "Ga", "Ga", "Ga", "Ga", "Ga", "Ga", "Ga", "Ga", "Ga", "Ga", "Ga", "Ga", "Ga", "Co", "Co", "Co", "Co", "Ga", "Ga", "Ga", "Ga", "Ga", "Ga", "Ga", "Ga", "Ga", "Ga", "Ga", "Ga", "Co", "Co", "Co", "Co", "Ga", "Ga", "Ga", "Ga", "Ga", "Ga", "Ga", "Ga"], "cartesian_positions_angstrom": [[0.002, 4.016, -14.481], [2.006, 8.026, -14.444], [-4.368, 10.271, -14.404], [0.365, 9.803, -14.406], [-5.621, 7.755, -14.402], [-2.396, 4.294, -14.402], [-4.015, 6.018, -14.37], [-2.004, 10.034, -14.381], [1.762, 5.595, -13.014], [-1.756, 2.441, -13.01], [-3.732, 8.392, -12.884], [-4.29, 3.653, -12.884], [-1.657, 5.889, -12.8], [-6.36, 6.163, -12.797], [-3.547, 11.729, -12.69], [-0.456, 8.352, -12.682], [2.014, 8.031, -11.54], [-0.25, 1.697, -11.404], [0.261, 6.34, -11.404], [0.005, 4.018, -11.354], [-2.234, 7.731, -11.156], [-5.784, 4.313, -11.157], [-4.015, 6.031, -11.035], [-3.349, 9.904, -10.565], [-0.654, 10.169, -10.558], [2.13, 6.008, -9.86], [-2.116, 2.024, -9.858], [-6.593, 6.047, -9.813], [-1.422, 5.995, -9.815], [-2.002, 8.246, -8.724], [-6.008, 3.794, -8.724], [-6.021, 7.999, -8.451], [-1.998, 4.048, -8.449], [2.017, 8.03, -8.412], [-3.942, 8.0, -7.156], [-4.076, 4.048, -7.152], [-0.056, 8.067, -7.134], [-7.954, 3.982, -7.133], [0.004, 4.018, -7.02], [-0.004, 10.069, -5.697], [-4.012, 6.025, -5.69], [-4.006, 10.004, -5.698], [0.019, 1.97, -5.673], [-0.018, 6.066, -5.674], [2.007, 6.02, -4.257], [-2.007, 2.007, -4.257], [-2.007, 6.02, -4.257], [-2.007, 10.033, -4.257], [-6.02, 6.02, -4.257], [2.007, 8.027, -2.838], [-2.007, 4.013, -2.838], [-2.007, 8.027, -2.838], [-6.02, 4.013, -2.838], [-6.02, 8.027, -2.838], [-4.013, 8.027, -1.419], [0.0, 0.0, -1.419], [0.0, 4.013, -1.419], [0.0, 8.027, -1.419], [-4.013, 4.013, -1.419], [-4.013, 10.033, 0.0], [0.0, 2.007, 0.0], [0.0, 6.02, 0.0], [0.0, 10.033, 0.0], [-4.013, 6.02, 0.0], [-2.007, 6.02, 1.419], [-2.007, 10.033, 1.419], [-6.02, 6.02, 1.419], [2.007, 6.02, 1.419], [-2.007, 2.007, 1.419], [-2.007, 8.027, 2.838], [-6.02, 4.013, 2.838], [-6.02, 8.027, 2.838], [2.007, 8.027, 2.838], [-2.007, 4.013, 2.838], [0.0, 4.013, 4.257], [0.0, 8.027, 4.257], [-4.013, 4.013, 4.257], [-4.013, 8.027, 4.257], [0.0, 0.0, 4.257], [-0.038, 6.002, 5.688], [0.006, 10.035, 5.684], [-4.024, 6.017, 5.684], [-3.982, 10.05, 5.688], [-0.002, 2.006, 5.688], [2.002, 6.018, 7.055], [-6.026, 5.951, 7.116], [-2.007, 2.066, 7.116], [-1.976, 10.053, 7.152], [-2.045, 5.99, 7.152], [-5.949, 7.989, 8.453], [1.919, 8.056, 8.455], [-2.015, 8.022, 8.522], [-2.246, 4.004, 8.664], [-5.795, 4.011, 8.667], [0.044, 4.49, 9.713], [-4.077, 11.558, 9.716], [-0.051, 8.118, 9.994], [-3.984, 7.932, 9.993], [-3.924, 2.661, 10.531], [-4.126, 5.362, 10.535], [-0.01, 2.008, 10.902], [-1.752, 3.797, 11.074], [-6.296, 4.226, 11.078], [1.998, 6.01, 11.162], [-3.779, 9.933, 11.298], [-0.25, 6.115, 11.299], [-1.771, 10.3, 12.512], [-2.262, 5.745, 12.507], [-4.163, 11.753, 12.703], [0.135, 4.3, 12.708], [-5.699, 5.782, 12.76], [-2.341, 2.24, 12.758], [0.315, 7.789, 12.804], [-4.332, 8.257, 12.809], [-4.022, 4.012, 14.103], [-2.008, 8.018, 14.187], [2.001, 6.019, 14.225], [-3.769, 6.388, 14.248], [-0.252, 9.66, 14.251], [2.246, 8.414, 14.277], [1.76, 3.622, 14.282], [-0.006, 2.005, 14.269], [-2.418, 2.253, 15.738], [-4.412, 8.22, 15.768], [0.393, 7.834, 15.774], [-5.617, 5.776, 15.745], [3.785, 7.625, 15.888], [-2.227, 5.614, 15.853], [-1.799, 10.433, 15.854], [0.217, 4.411, 15.89], [-2.017, 8.023, 17.337], [-0.01, 2.003, 17.345], [1.999, 6.016, 17.375], [-4.021, 4.008, 17.347], [-0.382, 6.278, 17.368], [-6.396, 4.26, 17.371], [-1.641, 3.767, 17.371], [-3.642, 9.777, 17.367], [3.798, 7.632, 18.86], [-2.238, 5.632, 18.852], [-1.792, 10.422, 18.857], [0.199, 4.409, 18.866], [0.395, 7.816, 18.982], [-5.629, 5.804, 18.984], [-2.401, 2.227, 18.992], [-4.413, 8.242, 18.99], [-2.008, 8.023, 20.479], [-0.001, 2.003, 20.471], [2.0, 6.022, 20.473], [-4.02, 4.016, 20.496], [2.263, 8.403, 20.481], [-3.77, 6.399, 20.477], [-0.249, 9.657, 20.479], [1.745, 3.64, 20.484], [-2.402, 2.226, 21.981], [-4.406, 8.233, 21.972], [0.386, 7.824, 21.975], [-5.63, 5.806, 21.987], [3.834, 7.618, 22.064], [-2.24, 5.643, 22.104], [-1.785, 10.413, 22.104], [0.168, 4.424, 22.065]]}, "structure_relaxed_in_r2scan": {"lattice_angstrom": [[4.013, 8.027, 0.0], [-8.027, 4.013, 0.0], [2.0, 2.004, 38.021]], "species": ["Ga", "Ga", "Co", "Co", "Co", "Co", "Ga", "Ga", "Ga", "Ga", "Ga", "Ga", "Ga", "Ga", "Ga", "Ga", "Ga", "Co", "Co", "Ga", "Co", "Co", "Ga", "Ga", "Ga", "Ge", "Ge", "Ge", "Ge", "Ge", "Ge", "Ge", "Ge", "Ge", "Ge", "Ge", "Ge", "Ge", "Ge", "Ge", "Ge", "Ge", "Ge", "Ge", "Ge", "Ge", "Ge", "Ge", "Ge", "Ge", "Ge", "Ge", "Ge", "Ge", "Ge", "Ge", "Ge", "Ge", "Ge", "Ge", "Ge", "Ge", "Ge", "Ge", "Ge", "Ge", "Ge", "Ge", "Ge", "Ge", "Ge", "Ge", "Ge", "Ge", "Ge", "Ge", "Ge", "Ge", "Ge", "Ge", "Ge", "Ge", "Ge", "Ge", "Ge", "Ge", "Ge", "Ge", "Ge", "Ge", "Ge", "Ge", "Ge", "Ge", "Ge", "Ge", "Ge", "Ge", "Ga", "Ga", "Ga", "Co", "Co", "Ga", "Co", "Co", "Ga", "Ga", "Ga", "Ga", "Ga", "Ga", "Ga", "Ga", "Ga", "Ga", "Ga", "Co", "Co", "Co", "Co", "Ga", "Ga", "Ga", "Ga", "Ga", "Ga", "Ga", "Ga", "Ga", "Ga", "Ga", "Ga", "Ga", "Co", "Co", "Co", "Co", "Ga", "Ga", "Ga", "Ga", "Ga", "Ga", "Ga", "Ga", "Ga", "Ga", "Ga", "Ga", "Co", "Co", "Co", "Co", "Ga", "Ga", "Ga", "Ga", "Ga", "Ga", "Ga", "Ga"], "cartesian_positions_angstrom": [[0.002, 4.015, -14.504], [2.006, 8.027, -14.46], [-4.368, 10.284, -14.386], [0.358, 9.788, -14.385], [-5.626, 7.734, -14.394], [-2.396, 4.311, -14.394], [-4.012, 6.022, -14.383], [-2.005, 10.033, -14.376], [1.783, 5.56, -13.004], [-1.778, 2.471, -13.004], [-3.752, 8.377, -12.872], [-4.271, 3.668, -12.871], [-1.668, 5.902, -12.775], [-6.355, 6.143, -12.777], [-3.555, 11.75, -12.68], [-0.452, 8.323, -12.676], [2.011, 8.028, -11.551], [-0.293, 1.708, -11.409], [0.299, 6.323, -11.409], [0.004, 4.016, -11.37], [-2.247, 7.755, -11.137], [-5.777, 4.288, -11.136], [-4.012, 6.024, -11.001], [-3.378, 9.915, -10.594], [-0.63, 10.159, -10.591], [2.101, 6.02, -9.824], [-2.094, 2.013, -9.824], [-6.63, 6.014, -9.793], [-1.388, 6.034, -9.791], [-1.998, 8.284, -8.706], [-6.024, 3.762, -8.706], [-6.01, 7.991, -8.458], [-2.012, 4.055, -8.459], [2.01, 8.03, -8.368], [-3.94, 8.006, -7.141], [-4.083, 4.038, -7.141], [-0.063, 8.056, -7.108], [-7.958, 3.988, -7.107], [0.002, 4.016, -7.034], [-0.003, 10.063, -5.687], [-4.013, 6.022, -5.687], [-4.009, 10.006, -5.687], [0.022, 1.982, -5.668], [-0.021, 6.048, -5.668], [2.007, 6.02, -4.257], [-2.007, 2.007, -4.257], [-2.007, 6.02, -4.257], [-2.007, 10.033, -4.257], [-6.02, 6.02, -4.257], [2.007, 8.027, -2.838], [-2.007, 4.013, -2.838], [-2.007, 8.027, -2.838], [-6.02, 4.013, -2.838], [-6.02, 8.027, -2.838], [-4.013, 8.027, -1.419], [0.0, 0.0, -1.419], [0.0, 4.013, -1.419], [0.0, 8.027, -1.419], [-4.013, 4.013, -1.419], [-4.013, 10.033, 0.0], [0.0, 2.007, 0.0], [0.0, 6.02, 0.0], [0.0, 10.033, 0.0], [-4.013, 6.02, 0.0], [-2.007, 6.02, 1.419], [-2.007, 10.033, 1.419], [-6.02, 6.02, 1.419], [2.007, 6.02, 1.419], [-2.007, 2.007, 1.419], [-2.007, 8.027, 2.838], [-6.02, 4.013, 2.838], [-6.02, 8.027, 2.838], [2.007, 8.027, 2.838], [-2.007, 4.013, 2.838], [0.0, 4.013, 4.257], [0.0, 8.027, 4.257], [-4.013, 4.013, 4.257], [-4.013, 8.027, 4.257], [0.0, 0.0, 4.257], [-0.021, 6.001, 5.682], [0.003, 10.034, 5.681], [-4.02, 6.019, 5.681], [-3.996, 10.051, 5.682], [-0.001, 2.006, 5.684], [2.004, 6.018, 7.07], [-6.022, 5.952, 7.11], [-2.008, 2.07, 7.11], [-1.99, 10.05, 7.135], [-2.028, 5.998, 7.136], [-5.948, 7.978, 8.472], [1.927, 8.071, 8.473], [-2.01, 8.024, 8.508], [-2.281, 4.019, 8.65], [-5.755, 4.001, 8.65], [0.021, 4.53, 9.693], [-4.043, 11.519, 9.694], [-0.047, 8.129, 9.986], [-3.975, 7.922, 9.985], [-3.956, 2.664, 10.564], [-4.082, 5.361, 10.566], [-0.003, 2.006, 10.902], [-1.777, 3.809, 11.052], [-6.258, 4.213, 11.053], [2.001, 6.017, 11.173], [-3.78, 9.897, 11.294], [-0.244, 6.15, 11.294], [-1.793, 10.298, 12.51], [-2.232, 5.75, 12.51], [-4.148, 11.775, 12.661], [0.124, 4.276, 12.664], [-5.708, 5.795, 12.727], [-2.329, 2.229, 12.726], [0.34, 7.822, 12.773], [-4.363, 8.227, 12.774], [-4.019, 4.011, 14.048], [-2.011, 8.024, 14.1], [2.002, 6.018, 14.138], [-3.766, 6.379, 14.234], [-0.258, 9.67, 14.235], [2.25, 8.42, 14.249], [1.753, 3.616, 14.249], [-0.005, 2.005, 14.251], [-2.422, 2.25, 15.733], [-4.428, 8.187, 15.777], [0.405, 7.865, 15.778], [-5.614, 5.776, 15.736], [3.792, 7.624, 15.86], [-2.203, 5.601, 15.81], [-1.821, 10.448, 15.81], [0.211, 4.412, 15.86], [-2.014, 8.024, 17.34], [-0.007, 2.005, 17.34], [2.001, 6.016, 17.366], [-4.019, 4.01, 17.334], [-0.38, 6.283, 17.353], [-6.391, 4.258, 17.374], [-1.646, 3.766, 17.374], [-3.644, 9.768, 17.354], [3.816, 7.621, 18.878], [-2.222, 5.622, 18.868], [-1.804, 10.428, 18.87], [0.184, 4.417, 18.881], [0.407, 7.845, 18.949], [-5.621, 5.827, 18.959], [-2.414, 2.2, 18.963], [-4.428, 8.208, 18.952], [-2.01, 8.024, 20.467], [-0.002, 2.004, 20.438], [2.001, 6.02, 20.436], [-4.019, 4.013, 20.486], [2.265, 8.398, 20.5], [-3.769, 6.393, 20.489], [-0.253, 9.658, 20.49], [1.74, 3.641, 20.5], [-2.413, 2.208, 22.018], [-4.407, 8.224, 21.992], [0.386, 7.83, 21.993], [-5.622, 5.82, 22.02], [3.873, 7.595, 22.043], [-2.231, 5.63, 22.111], [-1.792, 10.422, 22.11], [0.13, 4.444, 22.043]]}}, {"contact_face": "(100)", "contact_strains_percent": [2.7, -0.9], "area_angstrom2": 80.5, "formula": "Co24Ga68Ge90", "electron_barrier_eV": 0.52, "hole_barrier_eV": 0.13, "interface_energy_J_per_m2": 0.86, "k_mesh": [4, 4, 1], "largest_force_eV_per_angstrom": 0.081, "relaxation_settled": true, "thickest_mixed_layer_angstrom": 0.0, "contact_atoms": 92, "contact_atoms_over_3.6_angstrom_from_the_semiconductors": 70, "structure_from_the_learned_potential": {"lattice_angstrom": [[4.013, 8.027, 0.0], [-8.027, 4.013, 0.0], [-1.952, 5.097, 43.474]], "species": ["Ga", "Ga", "Ga", "Ga", "Co", "Co", "Ga", "Ga", "Ga", "Ga", "Co", "Ga", "Co", "Ga", "Ga", "Ga", "Ga", "Co", "Ga", "Ga", "Co", "Ga", "Ge", "Ge", "Ge", "Ge", "Ge", "Ge", "Ge", "Ge", "Ge", "Ge", "Ge", "Ge", "Ge", "Ge", "Ge", "Ge", "Ge", "Ge", "Ge", "Ge", "Ge", "Ge", "Ge", "Ge", "Ge", "Ge", "Ge", "Ge", "Ge", "Ge", "Ge", "Ge", "Ge", "Ge", "Ge", "Ge", "Ge", "Ge", "Ge", "Ge", "Ge", "Ge", "Ge", "Ge", "Ge", "Ge", "Ge", "Ge", "Ge", "Ge", "Ge", "Ge", "Ge", "Ge", "Ge", "Ge", "Ge", "Ge", "Ge", "Ge", "Ge", "Ge", "Ge", "Ge", "Ge", "Ge", "Ge", "Ge", "Ge", "Ge", "Ge", "Ge", "Ge", "Ge", "Ge", "Ge", "Ge", "Ge", "Ge", "Ge", "Ge", "Ge", "Ge", "Ge", "Ge", "Ge", "Ge", "Ge", "Ge", "Ge", "Ga", "Co", "Ga", "Ga", "Co", "Ga", "Ga", "Ga", "Ga", "Co", "Ga", "Co", "Ga", "Ga", "Ga", "Ga", "Co", "Co", "Ga", "Ga", "Ga", "Ga", "Co", "Co", "Ga", "Ga", "Ga", "Ga", "Ga", "Ga", "Ga", "Ga", "Ga", "Ga", "Ga", "Ga", "Co", "Co", "Co", "Co", "Ga", "Ga", "Ga", "Ga", "Ga", "Ga", "Ga", "Ga", "Ga", "Ga", "Ga", "Ga", "Co", "Co", "Co", "Co", "Ga", "Ga", "Ga", "Ga", "Ga", "Ga", "Ga", "Ga", "Ga", "Ga", "Ga", "Ga", "Co", "Co"], "cartesian_positions_angstrom": [[2.549, 8.735, -17.316], [-2.412, 3.673, -17.282], [-4.396, 9.64, -17.208], [-3.468, 6.727, -17.196], [-0.092, 2.833, -17.299], [-2.095, 8.775, -17.231], [-6.055, 7.587, -16.432], [-5.067, 4.521, -16.372], [0.93, 6.485, -16.295], [-0.042, 9.392, -16.279], [-1.979, 2.128, -15.554], [0.33, 1.388, -15.356], [-3.977, 8.167, -15.283], [-1.698, 7.194, -15.23], [-2.566, 10.176, -15.202], [-0.732, 4.184, -15.134], [-3.523, 3.341, -14.408], [-5.946, 4.23, -14.3], [2.5, 5.507, -14.17], [1.812, 8.278, -14.109], [0.231, 6.251, -14.099], [-5.349, 6.534, -14.044], [0.642, 3.992, -12.956], [-3.293, 8.097, -12.947], [-7.857, 4.018, -12.903], [-0.642, 8.041, -12.774], [-4.662, 4.067, -12.407], [0.032, 5.981, -11.503], [-0.007, 2.046, -11.465], [-3.931, 10.037, -11.433], [-3.97, 6.148, -11.363], [-0.052, 9.983, -11.306], [2.046, 6.045, -10.048], [-1.981, 2.014, -9.998], [-6.041, 6.104, -9.972], [-1.953, 5.955, -9.977], [-2.032, 10.012, -9.858], [2.04, 8.028, -8.574], [1.996, 4.077, -8.543], [-6.013, 4.064, -8.536], [-2.018, 3.985, -8.524], [-1.993, 7.966, -8.515], [0.029, 8.02, -7.121], [0.01, 0.015, -7.111], [-4.019, 8.02, -7.112], [-0.002, 4.025, -7.108], [-4.02, 4.019, -7.097], [0.001, 10.028, -5.686], [-4.016, 6.024, -5.676], [-4.009, 10.036, -5.69], [0.001, 2.017, -5.682], [0.002, 6.026, -5.68], [2.007, 6.02, -4.257], [-2.007, 2.007, -4.257], [-2.007, 6.02, -4.257], [-2.007, 10.033, -4.257], [-6.02, 6.02, -4.257], [2.007, 8.027, -2.838], [-2.007, 4.013, -2.838], [-2.007, 8.027, -2.838], [-6.02, 4.013, -2.838], [-6.02, 8.027, -2.838], [-4.013, 8.027, -1.419], [0.0, 0.0, -1.419], [0.0, 4.013, -1.419], [0.0, 8.027, -1.419], [-4.013, 4.013, -1.419], [-4.013, 10.033, 0.0], [0.0, 2.007, 0.0], [0.0, 6.02, 0.0], [0.0, 10.033, 0.0], [-4.013, 6.02, 0.0], [-2.007, 6.02, 1.419], [-2.007, 10.033, 1.419], [-6.02, 6.02, 1.419], [2.007, 6.02, 1.419], [-2.007, 2.007, 1.419], [-2.007, 8.027, 2.838], [-6.02, 4.013, 2.838], [-6.02, 8.027, 2.838], [2.007, 8.027, 2.838], [-2.007, 4.013, 2.838], [0.0, 4.013, 4.257], [0.0, 8.027, 4.257], [-4.013, 4.013, 4.257], [-4.013, 8.027, 4.257], [0.0, 0.0, 4.257], [0.008, 6.017, 5.677], [-0.028, 10.038, 5.692], [-4.01, 6.017, 5.683], [-4.021, 10.026, 5.687], [0.008, 2.012, 5.686], [-2.02, 2.068, 7.086], [2.002, 5.975, 7.112], [-1.995, 6.052, 7.102], [-6.006, 5.96, 7.117], [-2.036, 10.034, 7.148], [2.037, 8.053, 8.434], [-5.999, 7.946, 8.546], [-2.061, 4.078, 8.547], [-2.031, 8.022, 8.574], [-6.051, 3.992, 8.621], [0.054, 8.077, 9.881], [-0.047, 3.884, 9.932], [3.939, 8.027, 10.004], [-4.009, 7.987, 10.04], [-4.039, 4.047, 10.079], [0.656, 5.963, 10.974], [-3.369, 1.988, 11.354], [-4.186, 10.032, 11.472], [-0.72, 1.937, 11.52], [-4.655, 6.037, 11.53], [1.331, 3.503, 12.612], [-4.247, 3.791, 12.669], [-1.822, 9.791, 12.681], [-6.519, 4.53, 12.744], [1.934, 5.804, 12.874], [-0.503, 6.704, 12.962], [-3.283, 5.855, 13.707], [2.569, 7.885, 13.779], [-2.318, 2.846, 13.803], [-0.037, 1.878, 13.852], [-4.339, 8.647, 13.925], [-2.033, 7.914, 14.125], [0.045, 8.672, 14.839], [-4.948, 3.557, 14.867], [1.043, 5.522, 14.942], [-5.986, 6.469, 15.002], [-1.917, 1.268, 15.798], [-3.919, 7.208, 15.867], [-0.546, 3.312, 15.77], [-7.642, 4.412, 15.776], [-1.598, 6.368, 15.853], [-2.548, 9.333, 15.887], [0.089, 5.229, 17.038], [-5.95, 3.266, 17.007], [-4.512, 5.272, 17.023], [1.472, 7.33, 17.002], [-5.577, 8.425, 17.038], [-3.582, 2.434, 17.008], [-3.01, 7.549, 17.984], [-0.966, 1.571, 17.93], [-1.971, 4.54, 17.98], [-4.005, 10.595, 17.932], [-0.363, 6.717, 18.883], [-6.397, 4.689, 18.89], [-1.414, 9.824, 18.872], [0.6, 3.81, 18.903], [-4.041, 3.858, 18.916], [1.98, 5.89, 18.91], [-2.031, 7.888, 20.073], [-0.026, 1.865, 20.066], [-3.424, 5.81, 20.097], [2.596, 7.838, 20.076], [-4.381, 8.721, 20.094], [-2.377, 2.672, 20.091], [-5.99, 6.572, 21.01], [0.025, 8.568, 21.032], [-4.994, 3.556, 21.022], [1.026, 5.562, 21.022], [-1.582, 6.414, 21.948], [-7.599, 4.436, 21.952], [-2.543, 9.328, 21.948], [-0.535, 3.285, 21.969], [-3.931, 7.252, 21.97], [-1.922, 1.234, 21.977], [0.082, 5.234, 23.136], [-5.936, 3.253, 23.13], [-4.544, 5.309, 23.171], [1.47, 7.309, 23.14], [-5.6, 8.426, 23.16], [-3.58, 2.426, 23.153], [-2.955, 7.586, 24.063], [-0.99, 1.523, 24.118], [-1.961, 4.546, 24.119], [-3.995, 10.6, 24.073], [-0.385, 6.719, 25.003], [-6.396, 4.678, 25.036], [-1.446, 9.862, 25.022], [0.595, 3.791, 25.042], [-4.027, 3.846, 25.039], [1.974, 5.895, 25.01]]}, "structure_relaxed_in_r2scan": {"lattice_angstrom": [[4.013, 8.027, 0.0], [-8.027, 4.013, 0.0], [-1.968, 5.099, 43.495]], "species": ["Ga", "Ga", "Ga", "Ga", "Co", "Co", "Ga", "Ga", "Ga", "Ga", "Co", "Ga", "Co", "Ga", "Ga", "Ga", "Ga", "Co", "Ga", "Ga", "Co", "Ga", "Ge", "Ge", "Ge", "Ge", "Ge", "Ge", "Ge", "Ge", "Ge", "Ge", "Ge", "Ge", "Ge", "Ge", "Ge", "Ge", "Ge", "Ge", "Ge", "Ge", "Ge", "Ge", "Ge", "Ge", "Ge", "Ge", "Ge", "Ge", "Ge", "Ge", "Ge", "Ge", "Ge", "Ge", "Ge", "Ge", "Ge", "Ge", "Ge", "Ge", "Ge", "Ge", "Ge", "Ge", "Ge", "Ge", "Ge", "Ge", "Ge", "Ge", "Ge", "Ge", "Ge", "Ge", "Ge", "Ge", "Ge", "Ge", "Ge", "Ge", "Ge", "Ge", "Ge", "Ge", "Ge", "Ge", "Ge", "Ge", "Ge", "Ge", "Ge", "Ge", "Ge", "Ge", "Ge", "Ge", "Ge", "Ge", "Ge", "Ge", "Ge", "Ge", "Ge", "Ge", "Ge", "Ge", "Ge", "Ge", "Ge", "Ge", "Ga", "Co", "Ga", "Ga", "Co", "Ga", "Ga", "Ga", "Ga", "Co", "Ga", "Co", "Ga", "Ga", "Ga", "Ga", "Co", "Co", "Ga", "Ga", "Ga", "Ga", "Co", "Co", "Ga", "Ga", "Ga", "Ga", "Ga", "Ga", "Ga", "Ga", "Ga", "Ga", "Ga", "Ga", "Co", "Co", "Co", "Co", "Ga", "Ga", "Ga", "Ga", "Ga", "Ga", "Ga", "Ga", "Ga", "Ga", "Ga", "Ga", "Co", "Co", "Co", "Co", "Ga", "Ga", "Ga", "Ga", "Ga", "Ga", "Ga", "Ga", "Ga", "Ga", "Ga", "Ga", "Co", "Co"], "cartesian_positions_angstrom": [[2.543, 8.752, -17.32], [-2.402, 3.665, -17.292], [-4.378, 9.655, -17.173], [-3.474, 6.716, -17.192], [-0.095, 2.829, -17.298], [-2.092, 8.757, -17.207], [-6.054, 7.572, -16.446], [-5.102, 4.479, -16.368], [0.941, 6.529, -16.28], [-0.056, 9.414, -16.233], [-1.979, 2.126, -15.551], [0.32, 1.414, -15.336], [-3.973, 8.154, -15.273], [-1.723, 7.049, -15.243], [-2.551, 10.189, -15.173], [-0.795, 4.201, -15.082], [-3.489, 3.398, -14.42], [-5.959, 4.253, -14.284], [2.501, 5.489, -14.181], [1.825, 8.301, -14.061], [0.271, 6.278, -14.071], [-5.362, 6.542, -14.039], [0.612, 3.972, -12.965], [-3.287, 8.084, -12.923], [-7.84, 4.036, -12.86], [-0.668, 8.028, -12.769], [-4.616, 4.075, -12.413], [0.018, 5.983, -11.471], [0.011, 2.044, -11.419], [-3.938, 10.042, -11.41], [-3.978, 6.136, -11.323], [-0.068, 9.986, -11.313], [2.035, 6.04, -10.034], [-1.994, 2.015, -9.982], [-6.035, 6.113, -9.936], [-1.958, 5.967, -9.953], [-2.03, 10.005, -9.851], [2.029, 8.025, -8.567], [1.99, 4.078, -8.519], [-6.009, 4.056, -8.532], [-2.025, 3.992, -8.512], [-1.991, 7.974, -8.496], [0.027, 8.023, -7.108], [0.005, 0.012, -7.116], [-4.019, 8.021, -7.1], [-0.007, 4.025, -7.098], [-4.021, 4.016, -7.091], [0.002, 10.028, -5.681], [-4.019, 6.022, -5.673], [-4.007, 10.037, -5.689], [0.0, 2.012, -5.682], [0.0, 6.025, -5.675], [2.007, 6.02, -4.257], [-2.007, 2.007, -4.257], [-2.007, 6.02, -4.257], [-2.007, 10.033, -4.257], [-6.02, 6.02, -4.257], [2.007, 8.027, -2.838], [-2.007, 4.013, -2.838], [-2.007, 8.027, -2.838], [-6.02, 4.013, -2.838], [-6.02, 8.027, -2.838], [-4.013, 8.027, -1.419], [0.0, 0.0, -1.419], [0.0, 4.013, -1.419], [0.0, 8.027, -1.419], [-4.013, 4.013, -1.419], [-4.013, 10.033, 0.0], [0.0, 2.007, 0.0], [0.0, 6.02, 0.0], [0.0, 10.033, 0.0], [-4.013, 6.02, 0.0], [-2.007, 6.02, 1.419], [-2.007, 10.033, 1.419], [-6.02, 6.02, 1.419], [2.007, 6.02, 1.419], [-2.007, 2.007, 1.419], [-2.007, 8.027, 2.838], [-6.02, 4.013, 2.838], [-6.02, 8.027, 2.838], [2.007, 8.027, 2.838], [-2.007, 4.013, 2.838], [0.0, 4.013, 4.257], [0.0, 8.027, 4.257], [-4.013, 4.013, 4.257], [-4.013, 8.027, 4.257], [0.0, 0.0, 4.257], [0.01, 6.018, 5.671], [-0.026, 10.037, 5.681], [-4.004, 6.016, 5.674], [-4.015, 10.028, 5.688], [0.008, 2.012, 5.676], [-2.021, 2.061, 7.068], [2.001, 5.981, 7.107], [-1.987, 6.047, 7.089], [-6.0, 5.96, 7.093], [-2.027, 10.039, 7.14], [2.033, 8.06, 8.424], [-6.0, 7.937, 8.51], [-2.051, 4.069, 8.524], [-2.015, 8.024, 8.556], [-6.044, 3.997, 8.606], [0.072, 8.08, 9.885], [-0.031, 3.902, 9.893], [3.942, 8.025, 9.98], [-4.019, 7.994, 9.992], [-4.027, 4.054, 10.042], [0.613, 5.964, 10.979], [-3.341, 2.01, 11.342], [-4.194, 10.018, 11.429], [-0.722, 1.956, 11.494], [-4.622, 6.066, 11.535], [1.353, 3.498, 12.606], [-4.276, 3.768, 12.638], [-1.821, 9.769, 12.63], [-6.51, 4.548, 12.75], [1.952, 5.788, 12.85], [-0.525, 6.643, 12.98], [-3.221, 5.843, 13.657], [2.558, 7.878, 13.74], [-2.283, 2.992, 13.809], [-0.032, 1.887, 13.842], [-4.328, 8.628, 13.902], [-2.027, 7.916, 14.117], [0.064, 8.654, 14.796], [-4.946, 3.513, 14.846], [1.089, 5.562, 14.93], [-5.98, 6.486, 15.015], [-1.912, 1.282, 15.771], [-3.91, 7.213, 15.862], [-0.532, 3.326, 15.758], [-7.652, 4.398, 15.738], [-1.6, 6.38, 15.858], [-2.536, 9.318, 15.884], [0.095, 5.236, 17.019], [-5.963, 3.27, 16.984], [-4.524, 5.274, 17.011], [1.456, 7.361, 16.996], [-5.572, 8.429, 17.032], [-3.587, 2.41, 17.0], [-3.037, 7.536, 17.989], [-0.968, 1.58, 17.914], [-1.966, 4.548, 17.974], [-4.013, 10.605, 17.923], [-0.354, 6.751, 18.869], [-6.396, 4.7, 18.878], [-1.404, 9.809, 18.846], [0.615, 3.811, 18.896], [-4.045, 3.858, 18.914], [1.972, 5.894, 18.912], [-2.039, 7.888, 20.072], [-0.034, 1.868, 20.062], [-3.414, 5.795, 20.112], [2.601, 7.829, 20.091], [-4.385, 8.745, 20.109], [-2.382, 2.685, 20.102], [-5.982, 6.567, 21.002], [0.014, 8.576, 21.054], [-4.992, 3.556, 21.028], [1.027, 5.562, 21.028], [-1.584, 6.396, 21.947], [-7.598, 4.429, 21.954], [-2.555, 9.346, 21.945], [-0.543, 3.298, 21.966], [-3.929, 7.253, 21.985], [-1.921, 1.233, 21.994], [0.086, 5.234, 23.146], [-5.937, 3.256, 23.144], [-4.562, 5.33, 23.209], [1.446, 7.315, 23.159], [-5.614, 8.391, 23.188], [-3.585, 2.416, 23.178], [-2.933, 7.605, 24.068], [-0.99, 1.52, 24.144], [-1.956, 4.537, 24.137], [-4.003, 10.593, 24.086], [-0.397, 6.717, 25.024], [-6.396, 4.704, 25.057], [-1.443, 9.866, 25.046], [0.602, 3.765, 25.06], [-4.02, 3.844, 25.075], [1.961, 5.892, 25.041]]}}], "notes_on_the_results": {"notes": ["the search could add or remove atoms at the chemical potentials given, as if from a reservoir, and the interface energy includes what that gained; had the two crystals been their only source, with pure elements left over, the same cells would give 0.89 J/m², or less if those elements reacted in turn"]}, "run_times": ["structure search with the learned potential PET-MAD, 2 runs (162 to 182 atoms): 758 to 783 s each on 16 vCPUs (AMD EPYC).", "r²SCAN relaxation in our DFT code, 2 runs (162 to 182 atoms): 376 to 468 s each on 16 vCPUs (AMD EPYC, Intel Xeon).", "r²SCAN single point in our DFT code (162 atoms): 781 s on 60 vCPUs (AMD EPYC).", "r²SCAN single point in our DFT code (182 atoms): 271 s on 60 vCPUs (AMD EPYC)."]}